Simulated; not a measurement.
{"formula": "Ca2RuIr3Ge4", "space_group": "P-4m2", "property": "relaxed structure and formation energy", "method": {"name": "r²SCAN", "program": "our DFT code", "known_error": "On alloys and other crystals with few anions or none in our tests, it missed measured formation enthalpies by 0.05 eV per atom and volumes by 1.5% on average. Its competing phases and elements may have used any of our builds. Put on one zero, their energies agreed within 0.13 meV per atom in nine of ten, but about one magnetic run in fifty ended in another state."}, "notes": ["A learned potential took the relaxation's first steps, and DFT finished it. No distortion of lower symmetry was looked for, except any that an order of spins or orbitals brings, so the crystal may be unstable against one.", "The values with spin–orbit coupling rest on a further run, with no atom moved. All the others leave it out. In our tests on six compounds, our DFT code and VASP differed by 0.01 eV per atom on average in the coupling's effect on the formation energy.", "The hull is built from a list of measured and predicted phases of these elements, in the same method. Most of those were relaxed by a learned potential and then loosely by DFT, which in a few left the potential's cell as it was.", "In our tests the cohesive energies of 22 transition metals missed by 0.4 eV per atom on average, and a compound carries its elements' errors in proportion.", "The states at the Fermi level are averaged over about 0.1 eV.", "A label such as Ir1 counts that element's sites, in the structure's order.", "The formation energy is relative to fcc Ca, hcp Ru, fcc Ir and diamond Ge.", "Our list of phases has no other structure of this formula, so none was compared."], "structure": {"cell": {"a": 4.259, "c": 9.927}, "sites": [["Ca", "2g", 0, 0.5, 0.2444], ["Ru", "1a", 0, 0, 0], ["Ir", "1b", 0.5, 0.5, 0], ["Ir", "2g", 0, 0.5, 0.6275], ["Ge", "1c", 0.5, 0.5, 0.5], ["Ge", "1d", 0, 0, 0.5], ["Ge", "2g", 0, 0.5, 0.8767]], "relaxed_in": "r²SCAN", "before_relaxation": {"source": "a calculated one from the Alexandria database", "space_group": "P-4m2", "cell": {"a": 4.303, "c": 9.988}, "sites": [["Ca", "2g", 0, 0.5, 0.2439], ["Ru", "1a", 0, 0, 0], ["Ir", "1b", 0.5, 0.5, 0], ["Ir", "2g", 0, 0.5, 0.6275], ["Ge", "1c", 0.5, 0.5, 0.5], ["Ge", "1d", 0, 0, 0.5], ["Ge", "2g", 0, 0.5, 0.8767]]}}, "values": {"formation_energy_eV_per_atom": -0.652, "energy_above_hull_meV_per_atom": 52, "cohesive_energy_eV_per_atom": 5.39, "band_gap_eV": 0.0, "states_at_fermi_level_per_eV_per_atom": 0.42, "unenhanced_sommerfeld_coefficient_mJ_per_K2_per_mol_of_atoms": 0.99, "density_g_per_cm3": 9.67, "volume_Å3_per_atom": 18.01, "magnetic_order": "none", "formation_energy_with_spin_orbit_eV_per_atom": -0.639, "band_gap_with_spin_orbit_eV": 0.0, "states_at_fermi_level_with_spin_orbit_per_eV_per_atom": 0.43, "dimensions_of_bonding": 3, "is_polar": false, "nearest_neighbours_Å": {"Ir–Ge": 2.46, "Ru–Ge": 2.46, "Ca–Ru": 3.23}, "neighbours": {"Ca": "2 Ru at 3.23 Å, 6 Ir (2 at 3.23 and 4 at 3.27 Å) and 8 Ge (4 at 3.24 and 4 at 3.31 Å) [1 more Ge at 3.65 Å]", "Ru": "4 Ge at 2.46 Å, 4 Ir at 3.01 Å and 4 Ca at 3.23 Å", "Ir1": "4 Ge at 2.46 Å, 4 Ru at 3.01 Å and 4 Ca at 3.23 Å", "Ir2": "5 Ge (1 at 2.47 and 4 at 2.48 Å) and 4 Ca at 3.27 Å", "Ge1 and Ge2": "4 Ir at 2.48 Å, 4 Ge at 3.01 Å and 4 Ca at 3.31 Å", "Ge3": "2 Ru at 2.46 Å, 3 Ir (2 at 2.46 and 1 at 2.47 Å) and 4 Ca at 3.24 Å [1 more Ca at 3.65 Å]"}, "shortest_distances_of_other_pairs_Å": {"Ir–Ir": 3.93}, "lowest_mixture_of_other_formulas": [{"formula": "CaIr2Ge2", "space_group": "I4/mmm", "share_of_atoms": 0.5, "formation_energy_eV_per_atom": -0.736, "structure_is_from": "the Materials Project"}, {"formula": "CaRuIrGe2", "space_group": "I-4m2", "share_of_atoms": 0.5, "formation_energy_eV_per_atom": -0.672, "structure_is_from": "Alexandria"}], "energy_above_that_mixture_meV_per_atom": 52}, "notes_on_the_results": {"notes": ["No lower state came from starting with parallel or opposed spins."]}, "run_times": {"relaxation_and_ground_state": ["The learned potential PET-MAD, first guess at the structure, which DFT may not use (10 atoms): 16 s on 4 vCPUs (AMD EPYC).", "Our DFT code, r²SCAN single point, 9 runs (10 atoms): from 13 s (192 k-points, light settings) to 33 s (192 k-points, spin-polarised, light settings) on 4 vCPUs (AMD EPYC), summing to 3.2 min.", "Our DFT code, r²SCAN single point, 3 runs (20 atoms, spin-polarised, light settings): from 17 s (100 k-points) to 29 s (128 k-points) on 16 vCPUs (AMD EPYC), summing to 71 s.", "Our DFT code, r²SCAN relaxation (10 atoms, 216 k-points, 5 steps): 31 s on 4 vCPUs (AMD EPYC).", "Our DFT code, r²SCAN relaxation (10 atoms, 486 k-points, 5 steps): 20 s on 16 vCPUs (AMD EPYC).", "Our DFT code, r²SCAN single point with band energies (10 atoms, 256 k-points, bands at 126 k-points): 23 s on 16 vCPUs (AMD EPYC).", "Our DFT code, r²SCAN single point with density of states (10 atoms, 147 k-points, 1,176-point k-mesh for the density of states): 35 s on 4 vCPUs (AMD EPYC).", "Our DFT code, r²SCAN+SOC single point with density of states (10 atoms, 147 k-points, 1,176-point k-mesh for the density of states): 55 s on 16 vCPUs (AMD EPYC).", "Together these used 63 vCPU-minutes."]}}